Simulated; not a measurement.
{"formula": "V2AuAl", "space_group": "I4/mmm", "property": "Bader charges", "method": {"name": "r²SCAN, with Bader's analysis of the density", "program": "our DFT code", "known_error": "In our tests on over 100 crystals, our DFT code's and VASP's mean charges of an element differed by 0.01 e in the median, and by about 0.3 e at most, in perchlorates, where our DFT code's match a calculation with all the electrons."}, "notes": ["A Bader charge is not an oxidation state: in a salt it's usually smaller, and in an alloy it also counts how the atoms share the space.", "Our own script averages the atoms' charges, and gives any maximum of the density on a bond between two like atoms of a non-metal or metalloid to those atoms.", "Electrons between the atoms, as in an electride, count as an atom's unless the density has a maximum there.", "The values leave out spin–orbit coupling.", "The remaining notes are on the crystal's structure and ground state.", "r²SCAN can give a metal moments that are too large, or that the real one lacks, and can choose the wrong order.", "r²SCAN's large moments on V made several metals' volumes over 5% too large in our tests."], "values": {"mean_charges_e": {"V": 0.69, "Au": -2.35, "Al": 0.96}, "mean_basin_volumes_Å3": {"V": 11.9, "Au": 25.3, "Al": 10.3}}, "structure": {"cell": {"a": 3.728, "c": 8.557}, "sites": [["V", "4d", 0, 0.5, 0.25], ["Au", "2a", 0, 0, 0], ["Al", "2b", 0, 0, 0.5]], "relaxed_in": "r²SCAN", "starting_structure": "a calculated one from the Alexandria database"}, "ground_state": {"method": "r²SCAN", "program": "our DFT code", "energy_above_hull_meV_per_atom": 0, "magnetic_order": "antiferromagnetic"}, "notes_on_the_results": {"notes": ["The remaining notes are on the crystal's structure and ground state.", "The crystal's relaxation began in space group Immm with 4 atoms in the primitive cell, and ended within 0.03 Å of the higher symmetry of space group I4/mmm."]}, "run_times": {"this_property": ["Our DFT code, r²SCAN single point with Bader charges (4 atoms, 3,888 k-points, spin-polarised): 60 s on 16 vCPUs (AMD EPYC)."]}}